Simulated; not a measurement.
{"subject": "Segregation of W to the coincidence interface of Ir(111) with Ti-terminated TiN(111)", "series": ["Guests at the coincidence interface of Ir(111) with Ti-terminated TiN(111), in which the guest changes", "W at the interfaces of Ir (fcc), in which the other material or the faces that meet changes"], "method": "Plane-wave PAW r²SCAN, at a cutoff of 570 eV, with no spin–orbit coupling, zero-point energy or entropy. The periodic cell has 187 sites and one guest for every 1.02 nm² of the interface, 10.9 Å from its images. Its size is fixed, and its second interface, whose atoms are held, is 13.4 Å away across the Ir. The learned potential PET-MAD proposed forms at the interface from 27 starts. r²SCAN relaxed 7 of those forms, mostly the likeliest to be lowest. The perfect crystal, in a cell of 108 sites, was searched likewise. The starts had the guest both on sites and in holes, and an atom that it replaces goes to the perfect crystal. A guest beside a vacancy wasn't tried, and a large one may lie lower there. Nor was it tried on the sites of the TiN or inside that, where it may lie lower. Relaxations ran to 0.015 eV/Å, looser than the program's default, on 4 k-points with a Gaussian smearing of 0.25 eV. Each energy is a single point on 25 k-points, at a smearing of 0.15 eV, with a search for lower electronic states, extrapolated to no smearing. In those the program solves a few k-points and interpolates to the rest, which isn't its default, and the search's trials take a coarser mesh. The other cells' meshes are about as dense. The other methods are such single points on r²SCAN's lowest structures, scaled to their own volume of Ir: PBEsol (480 eV, lengths × 0.9959) and RPBE (480 eV, lengths × 1.011). Neighbours are an element's atoms up to 1.25 times as far as its nearest. A segregation energy is a form's energy less that of the guest's lowest form in the perfect crystal, so a negative one means that the interface binds it. Whether the guest would dissolve or precipitate isn't tested.", "known_errors": "In our tests on 6 cases at interfaces, twice the area moved the lowest segregation energy by 0.04 eV on average (8% of the mean size, and at most 0.11 eV), and the change in the work of separation by 0.07 eV on average (8% of the mean size, and at most 0.18 eV). Harder searches on other potentials found a form over 0.05 eV lower, in the bulk or at the interface, in none of 20 random cases, and on the faces in 4 of 20. None of those tests had a compound wire or SiO2. ", "lab_check": "Too few measurements could be compared to pass or fail our segregation energies at interfaces. Against the only one, a loosely measured enthalpy at Al's interface with Al₂O₃, r²SCAN bound the guest too weakly, by 57% of the measured size.", "clean_interface": {"method": "r²SCAN", "surface_cells_of_wire_and_partner": [16, 13], "angle_between_their_shortest_lattice_vectors_deg": 13.9, "wire_strain_percent": 0, "partner_principal_strains_percent": [0.8, 0.8], "wire_thickness_A": 13.4, "partner_thickness_A": 9.4, "wire_atoms_in_a_full_layer": 16, "wire_atoms_added_at_the_interface": 0, "wires_outer_layers": [{"atoms": 16, "spacing_from_the_partners_first_layer_A": 2.2}], "pairs_across_the_interface": {"Ir-N": {"shortest_A": 3.36}, "Ir-Ti": {"shortest_A": 2.41, "within_3.61_A": {"pairs_per_nm2": 46.9, "mean_A": 2.88}}}, "work_of_separation_J_m2": 5.85, "work_of_parting_one_layer_within_the_wire_J_m2": 3.65, "found_by": "learned potentials' searches over translations and the number of the wire's atoms, with the lowest forms relaxed in r²SCAN. The orientation and termination were chosen, and the interface was kept sharp."}, "in_the_perfect_crystal": [{"form": "in place of Ir", "r²SCAN": {"site_without_the_guest": {"neighbours": "12 Ir at a mean 2.72 Å", "Voronoi_volume_A3": 14.2}, "guest_to_neighbours_A": {"Ir": [2.7, 2.7, 2.7, 2.7, 2.7, 2.7, 2.7, 2.7, 2.7, 2.7, 2.7, 2.7]}, "guest_Voronoi_volume_A3": 14.0, "largest_move_of_the_host_A": 0.03, "guest_Bader_charge_e": 1.37, "guest_Hirshfeld_moment_muB": 0.0}, "PBEsol": {"guest_Hirshfeld_moment_muB": 0.0}, "RPBE": {"guest_Hirshfeld_moment_muB": 0.0}}], "at_the_interface": [{"form": "in place of Ir, 3.4 Å from the plane", "such_places_per_nm2": 2.93, "r²SCAN": {"site_without_the_guest": {"neighbours": "12 Ir at a mean 2.73 Å", "Voronoi_volume_A3": 14.3}, "guest_to_neighbours_A": {"Ir": [2.68, 2.69, 2.69, 2.69, 2.69, 2.71, 2.72, 2.72, 2.72, 2.73, 2.77, 2.77]}, "guest_Voronoi_volume_A3": 14.1, "largest_move_of_the_host_A": 0.03, "guest_Bader_charge_e": 1.34, "guest_Hirshfeld_moment_muB": 0.0, "segregation_energy_eV": 0.24}, "PBEsol": {"guest_Hirshfeld_moment_muB": 0.0}, "RPBE": {"guest_Hirshfeld_moment_muB": 0.0}}, {"form": "in place of Ir, 3.4 Å from the plane", "such_places_per_nm2": 2.93, "r²SCAN": {"site_without_the_guest": {"neighbours": "12 Ir at a mean 2.73 Å", "Voronoi_volume_A3": 14.4}, "guest_to_neighbours_A": {"Ir": [2.68, 2.69, 2.69, 2.7, 2.72, 2.72, 2.72, 2.73, 2.74, 2.74, 2.75, 2.77]}, "guest_Voronoi_volume_A3": 14.2, "largest_move_of_the_host_A": 0.03, "guest_Bader_charge_e": 1.34, "guest_Hirshfeld_moment_muB": 0.0, "segregation_energy_eV": 0.25}}, {"form": "in place of Ir, 3.4 Å from the plane", "such_places_per_nm2": 2.93, "r²SCAN": {"site_without_the_guest": {"neighbours": "12 Ir at a mean 2.74 Å", "Voronoi_volume_A3": 14.5}, "guest_to_neighbours_A": {"Ir": [2.68, 2.69, 2.7, 2.71, 2.71, 2.72, 2.73, 2.74, 2.74, 2.74, 2.75, 2.77]}, "guest_Voronoi_volume_A3": 14.3, "largest_move_of_the_host_A": 0.03, "guest_Bader_charge_e": 1.33, "guest_Hirshfeld_moment_muB": 0.0, "segregation_energy_eV": 0.29}}, {"form": "in place of Ir, 3.4 Å from the plane", "such_places_per_nm2": 2.93, "r²SCAN": {"site_without_the_guest": {"neighbours": "12 Ir at a mean 2.72 Å", "Voronoi_volume_A3": 14.3}, "guest_to_neighbours_A": {"Ir": [2.66, 2.68, 2.68, 2.7, 2.71, 2.71, 2.72, 2.72, 2.73, 2.74, 2.74, 2.78]}, "guest_Voronoi_volume_A3": 14.1, "largest_move_of_the_host_A": 0.05, "guest_Bader_charge_e": 1.33, "guest_Hirshfeld_moment_muB": 0.0, "segregation_energy_eV": 0.31}}, {"form": "in place of Ir, 3.4 Å from the plane", "such_places_per_nm2": 2.93, "r²SCAN": {"site_without_the_guest": {"neighbours": "12 Ir at a mean 2.72 Å", "Voronoi_volume_A3": 14.3}, "guest_to_neighbours_A": {"Ir": [2.67, 2.68, 2.68, 2.7, 2.71, 2.71, 2.72, 2.73, 2.73, 2.73, 2.74, 2.74]}, "guest_Voronoi_volume_A3": 14.1, "largest_move_of_the_host_A": 0.04, "guest_Bader_charge_e": 1.34, "guest_Hirshfeld_moment_muB": 0.0, "segregation_energy_eV": 0.31}}, {"form": "in place of Ir, 3.4 Å from the plane (the tightest site)", "such_places_per_nm2": 0.98, "r²SCAN": {"site_without_the_guest": {"neighbours": "12 Ir at a mean 2.71 Å", "Voronoi_volume_A3": 14.0}, "guest_to_neighbours_A": {"Ir": [2.67, 2.68, 2.68, 2.69, 2.69, 2.69, 2.71, 2.71, 2.71, 2.73, 2.73, 2.73]}, "guest_Voronoi_volume_A3": 13.9, "largest_move_of_the_host_A": 0.03, "guest_Bader_charge_e": 1.34, "guest_Hirshfeld_moment_muB": 0.0, "segregation_energy_eV": 0.31}}, {"form": "in place of Ir, 1.1 Å from the plane (the roomiest site)", "such_places_per_nm2": 2.93, "r²SCAN": {"site_without_the_guest": {"neighbours": "2 Ti at a mean 2.67 Å, 9 Ir at a mean 2.74 Å and 3 N at a mean 3.92 Å", "Voronoi_volume_A3": 14.8}, "guest_to_neighbours_A": {"Ir": [2.62, 2.64, 2.65, 2.66, 2.66, 2.71, 2.74, 2.76, 2.79], "Ti": [2.71, 2.96, 3.38]}, "guest_Voronoi_volume_A3": 14.7, "largest_move_of_the_host_A": 0.07, "guest_Bader_charge_e": 0.81, "guest_Hirshfeld_moment_muB": 0.0, "segregation_energy_eV": 1.34}}], "lowest_form": {"segregation_energy_eV": {"r²SCAN": 0.24, "PBEsol": 0.18, "RPBE": 0.2}, "agreement": "The methods agree on the sign. In r²SCAN, PBEsol and RPBE the guest prefers the bulk. They span 0.06 eV, or 25% of the largest."}, "cohesion": {"method": "The cell is parted between its two materials by 13 Å of vacuum, with a dipole correction, and relaxed. The change in the work of separation is the guest's energy on the faces less that in its lowest form at the interface (Rice and Wang's measure), so a positive one strengthens it and a negative one embrittles it. This is ideal brittle parting, with no plasticity, and it matters only as far as the guest gathers there. r²SCAN relaxed 3 of the potential's forms on the faces. The two materials stay joined at the cell's second interface.", "lab_check": "This sort missed its lab check, of the sign of a guest's effect on adhesion. With the guest in the lowest form that counted on either face, r²SCAN (in some cases r²SCAN+rVV10) had the right sign in 12 of 13 cases where it lowers a measured adhesion, and in 6 of 11 where it raises one (3 of 11 before we found values on oxides' faces unsound, and stopped counting them). With the guest kept on the wire's face those were 9 of 13 and 9 of 11. Most of the measurements are loose, and a bare face can be far more reactive than a real one.", "doubts": ["Some of these results are doubtful; see the notes after them."], "with_the_guest_on_the_face_of_the_wire": {"form": "in place of Ir, 2.1 Å beneath the outermost plane of the face of Ir", "r²SCAN": {"site_without_the_guest": {"neighbours": "12 Ir at a mean 2.71 Å", "Voronoi_volume_A3": 14.0}, "guest_to_neighbours_A": {"Ir": [2.62, 2.62, 2.62, 2.69, 2.69, 2.69, 2.69, 2.7, 2.7, 2.76, 2.76, 2.76]}, "guest_Voronoi_volume_A3": 13.8, "largest_move_of_the_host_A": 0.04, "guest_Bader_charge_e": 1.42, "guest_Hirshfeld_moment_muB": 0.0, "change_in_work_function_eV": -0.04, "segregation_energy_eV": -0.27}, "PBEsol": {"guest_Hirshfeld_moment_muB": 0.0}, "RPBE": {"guest_Hirshfeld_moment_muB": 0.0}, "change_in_work_of_separation_eV_per_guest": {"r²SCAN": -0.51, "PBEsol": -0.42, "RPBE": -0.45}, "at_this_coverage": {"r²SCAN": {"J_m2": -0.08, "percent_of_the_clean_work": -1.4}}, "agreement": "The methods agree on the sign. In r²SCAN, PBEsol and RPBE it lowers the work of separation of the interface. They span 0.09 eV, or 18% of the largest."}, "with_the_guest_on_the_face_of_the_other_material": {"form": "added, 1.9 Å beyond the outermost plane of the face of TiN", "r²SCAN": {"guest_to_neighbours_A": {"Ti": [2.48, 2.48, 2.57]}, "largest_move_of_the_host_A": 0.09, "guest_Bader_charge_e": -1.01, "guest_Hirshfeld_moment_muB": 1.14, "change_in_work_function_eV": -0.34, "segregation_energy_eV": 4.22}, "PBEsol": {"guest_Hirshfeld_moment_muB": 0.52}, "RPBE": {"guest_Hirshfeld_moment_muB": 0.65}, "change_in_work_of_separation_eV_per_guest": {"PBEsol": 4.1, "RPBE": 3.71}, "at_this_coverage": {"r²SCAN": {"J_m2": 0.62, "percent_of_the_clean_work": 10.6}}}, "notes_on_the_results": {"doubts": ["In r²SCAN, PBEsol and RPBE, on the faces, the cell without the guest is magnetic, and the guest can change its moments.", "The clean Ir parts more easily within itself, so this isn't where the joint would break, and its own atoms may also gain by staying on the other face."]}}, "structure": {"about": "The lowest form at the interface, relaxed in r²SCAN, in Å, from the guest outwards. The interface is normal to z.", "cell": [[10.875, 0.0, 0.0], [-5.437, 9.418, 0.0], [5.437, -3.139, 22.777]], "atoms": "W 0.00 0.00 0.00; Ir 2.68 0.00 -0.02; Ir 1.31 2.35 -0.02; Ir -1.38 2.31 -0.02; Ir 1.32 0.77 -2.21; Ir -1.34 -2.33 -0.04; Ir -1.37 0.76 -2.22; Ir -2.72 -0.01 -0.01; Ir -0.01 -1.56 -2.23; Ir 1.37 -2.35 -0.05; Ir -1.32 -0.81 2.25; Ir -0.02 1.57 2.28; Ir 1.40 -0.82 2.25; Ir 0.05 -3.17 2.12; Ir -0.03 3.13 -2.23; Ir 2.71 -1.58 -2.24; Ir 2.67 1.63 2.26; Ir -2.74 -1.58 -2.24; Ir -2.79 1.52 2.27; Ti 0.33 -0.10 4.43; Ir 4.01 2.36 -0.04; Ir -2.69 -3.07 2.24; Ir -0.03 4.68 -0.01; Ir 4.05 0.78 -2.24; Ir 2.68 3.14 -2.25; Ir -1.43 3.86 2.25; Ir -2.74 3.10 -2.25; Ir 4.07 -2.38 -0.01; Ir -4.12 2.30 -0.05; Ir 1.34 -0.79 -4.45; Ir -0.02 1.56 -4.46; Ir -1.38 -0.78 -4.45; Ir -1.38 -3.92 -2.26; Ir 1.34 -3.93 -2.26; Ir 4.06 -0.83 2.30; Ir -4.10 0.76 -2.25; Ir 1.32 3.98 2.26; Ir 2.73 -3.22 2.24; Ir -4.13 -0.78 2.31; Ti -1.65 2.06 4.45; Ti -2.59 -0.85 4.44; Ti 1.24 2.71 4.45; Ti -0.57 -2.99 4.44; Ir 5.40 -0.01 -0.01; Ir -2.74 4.66 -0.04; Ir 2.69 1.56 -4.48; Ir -0.01 -3.15 -4.47; Ir -2.76 1.56 -4.48; Ti 2.46 -2.26 4.45; Ti 3.34 0.54 4.43; N -0.88 -1.33 5.61; N -0.02 1.56 5.65; N 2.04 -0.59 5.62; Ir -4.16 3.87 2.11; Ir 5.42 -1.57 -2.23; Ir -1.37 3.90 -4.45; Ir 4.05 -0.80 -4.46; Ir 4.05 -3.94 -2.23; Ir 1.33 3.91 -4.46; Ir -2.74 -3.13 -4.45; Ir 2.71 -3.16 -4.45; Ir -4.10 -0.79 -4.46; Ir -5.55 1.57 2.23; N -2.92 0.83 5.63; Ti -4.56 1.30 4.44; N 1.19 -3.48 5.56; Ir 0.00 -0.01 -6.68; Ir -5.47 3.12 -2.25; Ir 5.45 -3.13 2.30; N 2.91 2.25 5.62; Ti -1.27 0.34 6.81; Ti 4.18 3.35 4.44; Ti 1.75 -5.12 4.44; N -2.09 3.74 5.62; Ti 0.80 -1.82 6.79; Ti 1.65 1.08 6.80; Ir -1.36 -2.33 -6.65; Ir 6.79 -2.34 -0.01; Ti 5.41 -1.59 4.46; Ir -4.10 3.90 -4.45; Ir 1.38 -2.39 -6.65; Ir -5.46 4.70 -0.09; Ir 2.70 -0.03 -6.69; Ir 1.32 2.36 -6.69; Ir -1.39 2.32 -6.69; Ir -5.48 1.55 -4.45; N -1.71 -4.30 5.56; Ir -2.76 -0.01 -6.69; N 4.14 -2.77 5.60; N 5.03 0.11 5.60; Ti -0.45 3.24 6.81; Ti -2.13 -2.56 6.80; Ir 5.42 -3.15 -4.46; Ti 4.61 -4.45 4.43; Ti 3.74 -1.08 6.82; Ti -3.36 2.52 6.79; N -4.99 3.02 5.56; N 0.40 -0.13 8.06; Ir 6.76 -3.92 -2.24; Ir 4.08 -2.38 -6.67; Ir -4.14 2.32 -6.66; Ir -4.10 -2.34 -6.67; Ir -0.02 4.71 -6.68; Ir -6.83 3.99 2.11; Ti -0.02 -4.72 6.76; Ti 4.59 1.79 6.80; Ti 2.90 -3.98 6.80; N -2.53 -0.87 8.05; N -1.69 2.03 8.06; Ir -2.72 4.66 -6.65; N -0.45 -3.04 8.02; N 1.23 2.76 8.06; Ir -5.48 -0.02 -6.67; N 2.48 -2.29 8.03; N 3.33 0.60 8.05; Ir -6.83 3.92 -4.44; Ir 0.07 -1.59 -8.94; Ir -1.35 0.75 -9.00; Ir 1.34 0.81 -9.00; N 7.07 -2.10 5.60; N -4.61 1.31 8.04; Ir 8.11 -4.68 -0.05; Ti -0.85 -1.35 9.29; Ti -0.02 1.56 9.33; Ir -2.69 -1.54 -8.96; Ti 7.46 -3.82 4.44; Ir 2.72 -1.65 -8.95; Ir -0.05 3.11 -9.00; Ti 2.08 -0.61 9.28; Ti 5.82 -3.28 6.82; Ti 6.68 -0.39 6.82; N 4.16 3.49 8.02; N 1.65 -5.20 8.02; Ti -2.95 0.81 9.28; N 6.23 -5.00 5.63; Ir -5.46 4.70 -6.61; N 5.41 -1.58 8.04; Ir -6.87 2.34 -6.65; Ir -2.79 3.05 -8.94; Ir -4.18 0.79 -8.95; Ti 1.23 -3.51 9.27; Ti 2.91 2.29 9.29; N 4.56 -4.48 8.05; Ti 4.15 -2.78 9.26; Ti 5.01 0.11 9.26; Ir -1.37 5.42 -8.96; N -1.24 0.31 10.52; Ir -5.46 -1.58 -8.99; N 0.84 -1.84 10.46; N 1.66 1.13 10.52; Ir -5.53 3.15 -8.82; Ti -5.03 3.01 9.27; N -2.10 -2.58 10.46; N -0.50 3.23 10.52; Ir -4.09 5.41 -8.82; N 3.75 -1.07 10.48; Ti -0.93 -1.33 -11.14; Ti -0.02 1.56 -11.15; N -3.39 2.51 10.46; Ir -6.88 0.79 -8.96; Ti 2.05 -0.57 -11.13; Ti 3.31 -5.69 9.29; N -0.02 -4.72 10.43; Ti -2.90 0.82 -11.13; N 2.87 -4.00 10.46; Ir -8.19 4.74 -6.65; N 4.60 1.83 10.46; N 7.50 -3.77 8.04; Ti 7.92 -5.46 6.79; Ti 7.08 -2.08 9.27; Ti -2.07 3.79 -11.14; Ti -3.84 -2.09 -11.14; Ti 0.78 4.41 -11.13; Ti 4.16 -2.73 -11.14; Ti 6.23 -4.96 9.28; Ir -6.76 5.53 -8.82; N 5.80 -3.28 10.48; N 6.69 -0.40 10.48; Ti -4.91 2.96 -11.14; Ir -8.22 3.21 -8.94; Ti -5.83 0.08 -11.14; Ti -4.23 6.04 -11.14; Ti 9.18 -4.25 9.27; Ti -7.94 2.22 -11.14; Ir -9.49 5.54 -8.95; N 7.92 -5.42 10.46; Ti -7.24 5.09 -11.14"}, "run_times": ["relaxations with the learned potential PET-MAD, which propose the guest's sites, 3 runs (108 to 187 atoms): 113 to 211 s each on 16 vCPUs (AMD EPYC, Intel Xeon).", "r²SCAN relaxation, 4 runs (108 to 109 atoms): 135 to 548 s each on 8 vCPUs (AMD EPYC).", "r²SCAN single point, with a search for lower electronic states, in the DFT code, 7 runs (108 to 187 atoms): 302 to 2,019 s each on 16 vCPUs (AMD EPYC, Intel Xeon).", "r²SCAN single point, with a search for lower electronic states, in the DFT code, 3 runs (108 to 187 atoms): 51 to 178 s each on one H100.", "PBEsol stresses of the perfect crystal, for its lattice, in the DFT code (1 atoms): 5 s on 16 vCPUs (AMD EPYC).", "PBEsol single point, with a search for lower electronic states, in the DFT code, 2 runs (108 to 187 atoms): 134 to 2,229 s each on 16 vCPUs (Intel Xeon).", "PBEsol single point, with a search for lower electronic states, in the DFT code, 3 runs (108 to 187 atoms): 21 to 77 s each on one H200.", "RPBE stresses of the perfect crystal, for its lattice, in the DFT code (1 atoms): 5 s on 16 vCPUs (AMD EPYC).", "RPBE single point, with a search for lower electronic states, in the DFT code, 2 runs (108 to 187 atoms): 194 to 978 s each on 16 vCPUs (AMD EPYC, Intel Xeon).", "RPBE single point, with a search for lower electronic states, in the DFT code, 3 runs (108 to 187 atoms): 22 to 76 s each on one H200.", "r²SCAN relaxation, 3 runs (187 atoms): 16 to 60 s each on one H200.", "r²SCAN relaxation, 8 runs (187 atoms): 257 to 633 s each on 16 vCPUs (AMD EPYC, Intel Xeon).", "r²SCAN single point, with a search for lower electronic states, in the DFT code, 2 runs (187 atoms): 131 to 132 s each on one H200.", "r²SCAN single point, with a search for lower electronic states, in the DFT code, in which at least one calculation stopped for want of memory (187 atoms): 1,930 s on 16 vCPUs (AMD EPYC).", "r²SCAN relaxation, 3 runs (187 to 188 atoms): 985 to 2,848 s each on 32 vCPUs (AMD EPYC, Intel Xeon).", "r²SCAN single point, with a search for lower electronic states, in the DFT code (188 atoms): 4,878 s on 60 vCPUs (Intel Xeon).", "PBEsol single point, with a search for lower electronic states, in the DFT code, 2 runs (187 to 188 atoms): 65 to 137 s each on one H100.", "RPBE single point, with a search for lower electronic states, in the DFT code, 2 runs (187 to 188 atoms): 60 to 124 s each on one H100."]}